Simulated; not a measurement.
{"material": "amorphous Al₀.₅P₀.₅O₁.₄₅N₀.₃₆ on InGaAs₂", "family": "amorphous insulators on silicon, germanium and other cubic channels", "design": {"channel": "InGaAs2", "host": "P", "guest": "Al", "share": 0.5, "nitrogen": 0.2}, "what": "one cell of amorphous Al₀.₅P₀.₅O₁.₄₅N₀.₃₆", "formula": "Al21N16O60P21", "method": "Quenched from the melt with the learned potential PET-MAD, which also gave the vibrations, and relaxed with its cell in r²SCAN (our DFT code). The gap with vibrations is from one snapshot, so its difference from the gap at rest is noisy. A gap is at Γ. It passes over one filled level for every 20 anions, and up to as many empty ones that are spread over fewer than ten atoms. The optical permittivity is from r²SCAN in VASP.", "check_against_measurements": {"summary": "This method failed its check, against internal photoemission from one group on 12 channels and photoemission from seven groups on silicon. Between channels, a change in the insulator's conduction edge over the channel's valence edge was 0.68 eV off (root mean square), where 0.5 was allowed and predicting no change gives 0.70. A change of insulator was 0.69 eV off for electrons, against 0.64, and 0.87 for holes, against 0.92. Without silica, both were about twice as far off as predicting no change. Against internal photoemission, the conduction edges of insulators other than silica lay 0.5 eV too low on silicon, on average, and 0.5 eV too high on germanium. Barriers for holes were 0.7 eV too high on average, and Al₂O₃'s and HfO₂'s on silicon 0.9 to 2.3 eV too high. Nine of the alloy channels weren't compared, SiGe among them. The channel's gap, which the barrier for electrons subtracts, is unchecked, as are the density, the permittivity and the bonds.", "properties": {}}, "caveats": ["By our own rule, a cell is partly crystallised if its cations' strongest Bragg peak is over half a perfect crystal's. Glassy ones have 0.15 to 0.4 of it, and some lie between.", "The hybrid's gaps of these glasses can miss those of real films by about 2 eV either way. Silica's is 9.9 eV against a measured 8.9 (Afanas'ev and Stesmans, 2000)."], "quench_ps": 13.8, "partly_crystallised": false, "density_g_cm3": 2.406, "optical_permittivity_zz": 2.428, "gap_ev": {"r2scan": 4.763, "hse06": 5.841, "dielectric_dependent_pbe0": 8.132, "dielectric_dependent_pbe0_with_vibrations": 7.784}, "cations": {"Al": {"anions_around": 4.19, "median_bond_angstrom": 1.795}, "P": {"anions_around": 3.952, "median_bond_angstrom": 1.549}}, "largest_force_left_ev_angstrom": 0.023, "structure_from_learned_potential": {"lattice_angstrom": [[11.862, 0.0, 0.0], [0.0, 11.862, 0.0], [0.0, 0.0, 11.862]], "sites_fractional": [["Al", 0.1194, 0.3446, 0.9184], ["O", 0.8574, 0.8387, 0.6834], ["Al", 0.3453, 0.6878, 0.3381], ["O", 0.4394, 0.9776, 0.1776], ["O", 0.883, 0.8718, 0.0761], ["N", 0.6845, 0.4106, 0.5915], ["O", 0.3924, 0.4566, 0.8629], ["P", 0.6282, 0.2847, 0.9934], ["O", 0.7312, 0.319, 0.2158], ["Al", 0.9393, 0.9472, 0.1916], ["N", 0.3696, 0.177, 0.5248], ["O", 0.3373, 0.8081, 0.5773], ["N", 0.9521, 0.5179, 0.2916], ["N", 0.7784, 0.1441, 0.3025], ["P", 0.8858, 0.7423, 0.0648], ["O", 0.9301, 0.4183, 0.6201], ["O", 0.1578, 0.7092, 0.8697], ["O", 0.4892, 0.3652, 0.6966], ["O", 0.2016, 0.1542, 0.4016], ["O", 0.1367, 0.8672, 0.428], ["O", 0.8958, 0.4414, 0.8274], ["O", 0.1941, 0.1744, 0.7365], ["O", 0.6058, 0.3948, 0.0721], ["O", 0.5327, 0.3768, 0.2666], ["O", 0.4142, 0.1496, 0.7411], ["Al", 0.1917, 0.875, 0.5657], ["P", 0.2721, 0.278, 0.0777], ["O", 0.8789, 0.0473, 0.7136], ["Al", 0.6822, 0.7968, 0.951], ["Al", 0.2108, 0.2979, 0.4361], ["P", 0.3761, 0.9355, 0.887], ["O", 0.2024, 0.7163, 0.3067], ["P", 0.7304, 0.8249, 0.7253], ["O", 0.9906, 0.2849, 0.9882], ["O", 0.3221, 0.3647, 0.3618], ["O", 0.2272, 0.6382, 0.0902], ["P", 0.8245, 0.2634, 0.2944], ["P", 0.5685, 0.3589, 0.588], ["O", 0.7502, 0.2879, 0.9596], ["O", 0.2371, 0.0137, 0.5572], ["O", 0.1407, 0.7905, 0.6784], ["Al", 0.5798, 0.64, 0.7613], ["Al", 0.4494, 0.0953, 0.0836], ["O", 0.3823, 0.821, 0.9727], ["P", 0.6374, 0.4103, 0.2007], ["O", 0.2851, 0.6142, 0.6711], ["N", 0.4084, 0.0494, 0.9462], ["N", 0.3633, 0.2005, 0.1484], ["P", 0.1326, 0.2642, 0.6708], ["N", 0.5754, 0.201, 0.592], ["Al", 0.1564, 0.6498, 0.7322], ["N", 0.4894, 0.6994, 0.6567], ["O", 0.5965, 0.5024, 0.8108], ["Al", 0.1464, 0.8508, 0.821], ["Al", 0.8167, 0.3595, 0.5517], ["P", 0.6856, 0.1386, 0.5473], ["P", 0.4458, 0.1265, 0.6197], ["Al", 0.3901, 0.3282, 0.2311], ["Al", 0.1242, 0.6221, 0.9929], ["N", 0.3719, 0.6184, 0.4744], ["O", 0.8448, 0.6937, 0.1767], ["P", 0.3719, 0.9332, 0.2777], ["P", 0.9741, 0.4022, 0.3369], ["Al", 0.0229, 0.2103, 0.1163], ["O", 0.7963, 0.7128, 0.9749], ["O", 0.94, 0.289, 0.2297], ["O", 0.5795, 0.8199, 0.0577], ["O", 0.688, 0.5218, 0.2302], ["N", 0.8618, 0.3393, 0.4017], ["O", 0.4527, 0.6414, 0.0659], ["O", 0.5591, 0.7124, 0.8964], ["N", 0.2514, 0.9576, 0.8412], ["O", 0.0437, 0.8513, 0.241], ["N", 0.243, 0.2481, 0.9472], ["O", 0.4824, 0.0044, 0.6008], ["O", 0.0031, 0.9036, 0.8264], ["O", 0.3874, 0.562, 0.2698], ["O", 0.9823, 0.0771, 0.1494], ["P", 0.9441, 0.9357, 0.7185], ["N", 0.3695, 0.0103, 0.3815], ["O", 0.5508, 0.3108, 0.8891], ["P", 0.2944, 0.0836, 0.462], ["P", 0.3718, 0.6765, 0.5954], ["O", 0.7162, 0.698, 0.7405], ["O", 0.5864, 0.1803, 0.0516], ["O", 0.4154, 0.8127, 0.3023], ["P", 0.1522, 0.834, 0.3045], ["O", 0.4597, 0.8942, 0.7963], ["O", 0.0357, 0.2091, 0.6019], ["O", 0.8479, 0.4729, 0.0693], ["O", 0.8308, 0.9397, 0.3047], ["O", 0.9167, 0.0608, 0.4502], ["O", 0.1063, 0.4854, 0.9481], ["O", 0.9987, 0.6968, 0.0295], ["O", 0.7212, 0.8853, 0.8398], ["O", 0.1558, 0.2657, 0.144], ["Al", 0.8421, 0.5478, 0.1915], ["Al", 0.3351, 0.5521, 0.1231], ["O", 0.4903, 0.3969, 0.4946], ["N", 0.6973, 0.0363, 0.4692], ["P", 0.8101, 0.0407, 0.3802], ["N", 0.3238, 0.4014, 0.1117], ["Al", 0.4883, 0.8634, 0.6537], ["O", 0.0261, 0.9564, 0.6188], ["Al", 0.2951, 0.1318, 0.8478], ["Al", 0.9565, 0.0916, 0.5862], ["P", 0.4855, 0.7461, 0.005], ["Al", 0.8762, 0.3813, 0.9646], ["N", 0.0792, 0.3494, 0.7632], ["O", 0.0837, 0.3623, 0.3858], ["O", 0.0399, 0.5618, 0.718], ["O", 0.7918, 0.2052, 0.576], ["Al", 0.4037, 0.4842, 0.4063], ["O", 0.2406, 0.9125, 0.2392], ["O", 0.2, 0.3299, 0.5821], ["P", 0.5002, 0.4169, 0.8204], ["P", 0.9851, 0.4458, 0.7345], ["O", 0.6469, 0.8729, 0.643]]}, "structure_after_r2scan": {"lattice_angstrom": [[11.72, 0.04, 0.248], [0.04, 11.863, 0.107], [0.248, 0.107, 11.925]], "sites_fractional": [["Al", 0.1207, 0.3478, 0.9158], ["O", 0.8579, 0.8402, 0.6752], ["Al", 0.3541, 0.6862, 0.3392], ["O", 0.4471, 0.9779, 0.1754], ["O", 0.8899, 0.8752, 0.0859], ["N", 0.6832, 0.4133, 0.5934], ["O", 0.3893, 0.4634, 0.8651], ["P", 0.6257, 0.2829, 0.9914], ["O", 0.7292, 0.3137, 0.2159], ["Al", 0.9466, 0.9469, 0.198], ["N", 0.3753, 0.175, 0.5233], ["O", 0.3414, 0.8054, 0.5744], ["N", 0.9516, 0.5199, 0.2771], ["N", 0.7767, 0.1453, 0.3146], ["P", 0.8833, 0.7481, 0.0682], ["O", 0.9321, 0.4216, 0.6189], ["O", 0.1542, 0.709, 0.8714], ["O", 0.4857, 0.3662, 0.701], ["O", 0.2041, 0.1554, 0.406], ["O", 0.1401, 0.8665, 0.4315], ["O", 0.8912, 0.444, 0.8256], ["O", 0.1954, 0.1778, 0.7393], ["O", 0.604, 0.3891, 0.0733], ["O", 0.5277, 0.3705, 0.2681], ["O", 0.4144, 0.1477, 0.739], ["Al", 0.1931, 0.8756, 0.5668], ["P", 0.2723, 0.2808, 0.076], ["O", 0.8734, 0.0469, 0.7136], ["Al", 0.6803, 0.7958, 0.9423], ["Al", 0.2042, 0.2996, 0.4345], ["P", 0.3702, 0.9341, 0.887], ["O", 0.2098, 0.7159, 0.311], ["P", 0.7286, 0.8218, 0.7174], ["O", 0.9893, 0.2851, 0.9864], ["O", 0.3207, 0.3636, 0.3619], ["O", 0.2223, 0.6349, 0.0928], ["P", 0.8227, 0.2641, 0.2974], ["P", 0.5675, 0.3592, 0.5906], ["O", 0.7487, 0.288, 0.9521], ["O", 0.241, 0.0128, 0.5588], ["O", 0.1412, 0.7926, 0.6817], ["Al", 0.5806, 0.6362, 0.7602], ["Al", 0.4477, 0.0933, 0.0782], ["O", 0.3771, 0.8187, 0.9738], ["P", 0.6346, 0.4048, 0.1999], ["O", 0.282, 0.6117, 0.6677], ["N", 0.4054, 0.0463, 0.944], ["N", 0.3596, 0.1988, 0.1451], ["P", 0.1337, 0.266, 0.6723], ["N", 0.5779, 0.2021, 0.5938], ["Al", 0.1544, 0.651, 0.7354], ["N", 0.4893, 0.694, 0.6576], ["O", 0.5988, 0.4986, 0.8106], ["Al", 0.1407, 0.8512, 0.8231], ["Al", 0.8189, 0.364, 0.5525], ["P", 0.6935, 0.1406, 0.5548], ["P", 0.448, 0.1237, 0.6182], ["Al", 0.3864, 0.3235, 0.2296], ["Al", 0.123, 0.6206, 0.9959], ["N", 0.3812, 0.615, 0.4735], ["O", 0.8247, 0.6942, 0.1724], ["P", 0.3788, 0.9338, 0.2781], ["P", 0.9717, 0.4065, 0.3303], ["Al", 0.0222, 0.2115, 0.1143], ["O", 0.805, 0.7298, 0.9692], ["O", 0.9385, 0.2882, 0.2278], ["O", 0.5758, 0.8189, 0.051], ["O", 0.6818, 0.5166, 0.2285], ["N", 0.8576, 0.3451, 0.3993], ["O", 0.4506, 0.6404, 0.0676], ["O", 0.558, 0.7093, 0.894], ["N", 0.244, 0.9583, 0.8474], ["O", 0.0503, 0.8497, 0.2467], ["N", 0.2455, 0.2523, 0.9462], ["O", 0.4863, 0.0023, 0.6007], ["O", 0.9939, 0.9012, 0.8245], ["O", 0.388, 0.5595, 0.2699], ["O", 0.9872, 0.0773, 0.1515], ["P", 0.9411, 0.936, 0.7161], ["N", 0.3749, 0.012, 0.3796], ["O", 0.5445, 0.3108, 0.893], ["P", 0.2991, 0.0846, 0.4629], ["P", 0.375, 0.6727, 0.5936], ["O", 0.7193, 0.6948, 0.7391], ["O", 0.5864, 0.175, 0.0474], ["O", 0.4228, 0.8134, 0.3038], ["P", 0.1583, 0.8336, 0.309], ["O", 0.452, 0.8896, 0.7931], ["O", 0.0369, 0.2107, 0.6085], ["O", 0.8402, 0.4719, 0.0648], ["O", 0.8402, 0.9421, 0.3159], ["O", 0.9294, 0.0693, 0.449], ["O", 0.1055, 0.4873, 0.9456], ["O", 0.9971, 0.6943, 0.0407], ["O", 0.7133, 0.8855, 0.8284], ["O", 0.1521, 0.2714, 0.1415], ["Al", 0.8363, 0.5479, 0.1841], ["Al", 0.332, 0.5513, 0.1274], ["O", 0.4897, 0.3929, 0.4978], ["N", 0.7119, 0.0331, 0.4872], ["P", 0.819, 0.0429, 0.39], ["N", 0.3257, 0.4013, 0.1114], ["Al", 0.4854, 0.8588, 0.6508], ["O", 0.0285, 0.9605, 0.6183], ["Al", 0.2947, 0.1328, 0.8491], ["Al", 0.9552, 0.0972, 0.5875], ["P", 0.482, 0.7447, 0.0032], ["Al", 0.8737, 0.3812, 0.9618], ["N", 0.0795, 0.3539, 0.7623], ["O", 0.0795, 0.3656, 0.3821], ["O", 0.0369, 0.5661, 0.7155], ["O", 0.8001, 0.2083, 0.5813], ["Al", 0.4063, 0.4786, 0.4049], ["O", 0.2476, 0.9137, 0.2417], ["O", 0.201, 0.3311, 0.5789], ["P", 0.4977, 0.418, 0.8223], ["P", 0.9837, 0.4492, 0.7318], ["O", 0.6457, 0.8635, 0.6343]]}, "run_times": ["r²SCAN and HSE06 on the channel's crystal in our DFT code (8 atoms): 279 s on 16 vCPUs (AMD EPYC).", "melt, quench and vibrations of the glass with PET-MAD, 6 runs (118 atoms): 2,009 to 2,146 s each on 4 vCPUs (AMD EPYC).", "r²SCAN relaxation of the glass in our DFT code, 6 runs (118 atoms): 98 to 514 s each on 16 vCPUs (AMD EPYC, Intel Xeon).", "levels of the glass in our DFT code, once with HSE06 and twice with dielectric-dependent PBE0, 6 runs (118 atoms): 332 to 387 s each on 16 vCPUs (AMD EPYC, Intel Xeon).", "melt and quench of the insulator on the channel with PET-MAD, 10 runs (268 atoms): 627 to 3,423 s each on 16 vCPUs (AMD EPYC, Intel Xeon).", "r²SCAN relaxation of the stack in our DFT code, 10 runs (268 atoms): 294 to 1,040 s each on 16 vCPUs (AMD EPYC, Intel Xeon)."]}